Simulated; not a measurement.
{"formula": "Nd2Ir3Ge5", "space_group": "Ibam", "property": "plasma frequency and Fermi velocity", "method": {"name": "r²SCAN", "program": "Our DFT code and BoltzTraP2 26.3.1", "known_error": "In our tests on 28 metals, its plasma frequencies missed the measured ones by 13% in the median and were mostly too high, most of all in the magnets Fe and FeSn, at 1.7 and 2.6 times the measured."}, "notes": ["BoltzTraP2 interpolated the bands from 1718 irreducible k-points. The sums over the Fermi surface are at 300 K, without spin–orbit coupling. The plasma frequency is Drude's, unscreened. All electrons are taken to have one mean free path λ, which isn't calculated. Correlations that make electrons heavier are left out.", "The remaining notes are on the crystal's structure and ground state.", "Nd is calculated as trivalent, with its 4f electrons held in the core, so their moment and levels are left out. Its PAW file is pslibrary's, regenerated with an added f projector that was set by agreement with VASP.", "The ground state's values with spin–orbit coupling are our DFT code's without it, plus the changes that VASP finds in r²SCAN, since our DFT code can't add it with our PAW files that hold 4f electrons in the core."], "structure": {"cell": {"a": 10.2, "b": 11.9, "c": 6.095}, "sites": [["Nd", "8j", 0.2289, 0.3678, 0], ["Ir", "4a", 0, 0, 0.25], ["Ir", "8j", 0.1102, 0.6409, 0], ["Ge", "4b", 0.5, 0, 0.25], ["Ge", "8g", 0, 0.2259, 0.25], ["Ge", "8j", 0.1588, 0.1006, 0]], "relaxed_in": "r²SCAN", "starting_structure": "a calculated one from the Materials Project"}, "values": {"plasma_frequency_eV": 2.47, "rms_fermi_velocity_1e5_m_per_s": 3.66, "resistivity_times_mean_free_path_1e-16_ohm_m2": 32.6, "lowest_plasma_frequency_eV": 2.34, "highest_plasma_frequency_eV": 2.61, "resistivity_times_mean_free_path_along_best_axis_1e-16_ohm_m2": 30.4, "resistivity_times_mean_free_path_along_worst_axis_1e-16_ohm_m2": 34.0}, "ground_state": {"method": "r²SCAN", "program": "our DFT code", "energy_above_hull_meV_per_atom": 0, "magnetic_order_without_4f_moments": "none"}, "notes_on_the_results": {"notes": ["The plasma frequency is 2.61 eV along c, 2.47 along a and 2.34 along b, with a root mean square of 2.47. On their own k-mesh, these sums have 0.32 states per eV and atom at the Fermi level.", "The resistivity times λ is 30.4 × 10⁻¹⁶ Ω m² along c, 33.6 along b and 34.0 along a, with a harmonic mean of 32.6."]}, "run_times": {"this_property": ["Our DFT code, r²SCAN single point with band energies, 10 runs (20 atoms, 144 k-points): from 21 s (bands at 51 k-points) to 2.4 min (bands at 859 k-points) on 16 vCPUs (AMD EPYC), summing to 13 min.", "BoltzTraP2, band interpolation and Boltzmann transport, 5 runs (20 atoms, 6 bands): from 3 s (51 irreducible k-points) to 20 s (1,718 irreducible k-points) on 4 vCPUs (AMD EPYC), summing to 36 s.", "Together these used 3.4 vCPU-hours."]}}